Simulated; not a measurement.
{"formula": "Cu2CdSiTeSe3", "space_group": "Cm", "property": "phonon spectrum", "method": {"name": "harmonic phonons by finite displacements in r²SCAN", "program": "The DFT code for the forces and phonopy 4.13 for the dynamical matrices, with our own scripts for the force constants, their interpolation and the sums", "known_error": "In our tests of r²SCAN on insulators without moments, the highest optical frequency at Γ, without any longitudinal shift, was typically 1.3% from the measured one (91 crystals) and the entropy at 298 K 1.2% (62), with nine in ten within about 6 and 4%, but one soft polar mode was 30% too low. Those tests had phonopy's usual interpolation, and not this one, which hasn't been tested against measurement. It's least sure for the softest sound waves, which it can make too stiff or too soft, and so for the displacements, above all in layers, chains or molecules."}, "notes": ["The force constants are from frozen waves at 6 distinct wavevectors, on a superlattice that is at least 11 Å across.", "The LO–TO splitting is from Born charges and ε∞ found by perturbation theory with r²SCAN.", "The optical frequencies at Γ are without the shift of the longitudinal modes.", "The sums over the modes are given whether or not the crystal survives to each temperature, and leave out anharmonicity and thermal expansion.", "An instability between the calculated wavevectors could be missed, as could a weak one to a uniform strain.", "The Debye temperature is that of a Debye spectrum with the same mean frequency, and can lie far from the usual one, which rests on the sound waves.", "Wavevectors q are in the reciprocal axes of the conventional cell. After ≡ comes the shortest equivalent one.", "The values leave out spin–orbit coupling.", "The remaining notes are on the crystal's structure and ground state.", "r²SCAN puts Cu's and Ag's filled d levels too high, so such a compound's gap is typically 0.6 to 1.1 eV too narrow, and can close."], "structure": {"cell": {"a": 8.287, "b": 8.237, "c": 6.878, "beta": 126.03}, "sites": [["Cu", "4b", 0, 0.2373, 0], ["Cd", "2a", 0.4943, 0, 0.4776], ["Si", "2a", 0.9767, 0, 0.4798], ["Te", "2a", 0.3524, 0, 0.7599], ["Se", "2a", 0.8913, 0, 0.7448], ["Se", "4b", 0.3576, 0.2779, 0.2237]], "relaxed_in": "r²SCAN", "starting_structure": "a calculated one from the Open Quantum Materials Database"}, "values": {"has_imaginary_modes": false, "highest_frequency_cm-1": 405, "optical_frequencies_at_gamma_cm-1": [46, 46, 65, 73, 93, 96, 138, 142, 143, 159, 159, 174, 177, 179, 183, 189, 194, 198, 357, 361, 393], "highest_longitudinal_frequency_at_gamma_cm-1": 405, "frequencies_at_zone_boundary_cm-1": {"q = (1, 0, 1/2)": [41, 42, 47, 47, 51, 62, 80, 82, 123, 131, 140, 149, 155, 162, 172, 174, 179, 181, 187, 190, 202, 362, 381, 402], "q = (1, 0, 0) ≡ (0, 1, 0)": [41, 44, 44, 48, 50, 60, 76, 80, 129, 130, 136, 144, 156, 160, 172, 177, 183, 184, 188, 188, 201, 366, 376, 404], "q = (1/2, 1/2, 1/2)": [42, 46, 58, 60, 61, 76, 84, 86, 113, 122, 134, 141, 149, 160, 169, 178, 181, 186, 190, 193, 200, 364, 372, 392], "q = (1/2, 1/2, 0)": [43, 48, 59, 59, 61, 78, 82, 88, 108, 119, 135, 141, 152, 158, 170, 175, 183, 186, 190, 194, 199, 366, 376, 387], "q = (0, 0, 1/2)": [44, 44, 49, 52, 55, 60, 82, 87, 105, 116, 149, 149, 158, 168, 169, 175, 179, 184, 185, 188, 199, 368, 372, 405]}, "dispersion_cm-1": {"(ζ, 0, 0)": {"ζ = 0": [0, 0, 0, 46, 47, 65, 73, 93, 96, 139, 142, 146, 159, 159, 174, 177, 179, 187, 191, 194, 199, 361, 367, 395], "ζ = 1/4*": [23, 25, 46, 50, 53, 64, 75, 91, 92, 138, 142, 142, 159, 162, 170, 176, 180, 188, 189, 193, 199, 365, 368, 393], "ζ = 1/2*": [37, 39, 47, 56, 60, 73, 82, 86, 100, 134, 139, 139, 157, 163, 169, 175, 182, 186, 188, 191, 200, 370, 371, 393], "ζ = 3/4*": [41, 43, 46, 55, 56, 66, 76, 80, 123, 134, 135, 141, 156, 160, 172, 179, 181, 183, 188, 189, 201, 369, 374, 399], "ζ = 1": [41, 44, 44, 48, 50, 60, 76, 80, 129, 130, 136, 144, 156, 160, 172, 177, 183, 184, 188, 188, 201, 366, 376, 404]}, "(0, ζ, 0)": {"ζ = 0": [0, 0, 0, 46, 47, 65, 73, 93, 96, 138, 143, 151, 159, 159, 176, 177, 181, 183, 189, 195, 198, 357, 376, 393], "ζ = 1/4*": [19, 25, 42, 46, 50, 65, 74, 89, 96, 138, 142, 145, 158, 162, 169, 179, 183, 184, 191, 195, 198, 360, 375, 391], "ζ = 1/2*": [33, 45, 46, 52, 62, 74, 77, 79, 98, 134, 139, 145, 155, 160, 168, 177, 184, 186, 191, 193, 199, 366, 373, 392], "ζ = 3/4*": [43, 46, 48, 52, 53, 65, 74, 82, 113, 134, 138, 145, 154, 158, 170, 178, 183, 185, 189, 191, 200, 368, 373, 399], "ζ = 1": [41, 44, 44, 48, 50, 60, 76, 80, 129, 130, 136, 144, 156, 160, 172, 177, 183, 184, 188, 188, 201, 366, 376, 404]}, "(0, 0, ζ)": {"ζ = 0": [0, 0, 0, 46, 46, 65, 74, 93, 96, 141, 142, 145, 159, 159, 174, 177, 179, 184, 190, 194, 199, 358, 361, 405], "ζ = 1/8*": [17, 17, 28, 46, 47, 64, 73, 92, 95, 140, 144, 145, 159, 160, 173, 176, 179, 184, 189, 193, 199, 359, 363, 404], "ζ = 1/4*": [31, 32, 47, 47, 51, 60, 75, 89, 92, 136, 146, 146, 159, 164, 171, 176, 179, 183, 187, 191, 199, 363, 367, 404], "ζ = 3/8*": [41, 41, 48, 49, 56, 59, 82, 89, 92, 127, 148, 148, 159, 167, 169, 175, 179, 183, 186, 189, 199, 366, 371, 405], "ζ = 1/2": [44, 44, 49, 52, 55, 60, 82, 87, 105, 116, 149, 149, 158, 168, 169, 175, 179, 184, 185, 188, 199, 368, 372, 405]}}, "density_of_states": {"bin_width_cm-1": 25, "percent_of_modes": [0, 11, 14, 9, 3, 12, 13, 23, 2, 0, 0, 0, 0, 0, 7, 5, 1]}, "mean_frequency_cm-1": 156, "mean_frequency_by_element_cm-1": {"Cu": 115, "Cd": 94, "Si": 337, "Te": 121, "Se": 155}, "debye_temperature_of_the_mean_frequency_K": 299, "widest_gap_cm-1": 154, "branch_groups": [{"branches": 21, "range_cm-1": [0, 203], "kinetic_energy_percent": {"Se": 41, "Cu": 29, "Cd": 14, "Te": 14}}, {"branches": 3, "range_cm-1": [357, 405], "kinetic_energy_percent": {"Si": 85, "Se": 13}}], "zero_point_energy_meV_per_atom": 29.0, "vibrational_free_energy_meV_per_atom": {"50 K": 28, "100 K": 22, "200 K": -1, "298 K": -35, "600 K": -183, "1000 K": -438}, "vibrational_entropy_J_per_K_mol_atoms": {"50 K": 6.0, "100 K": 15.2, "200 K": 28.8, "298 K": 37.9, "600 K": 54.8, "1000 K": 67.4}, "isochoric_heat_capacity_J_per_K_mol_atoms": {"50 K": 9.5, "100 K": 16.9, "200 K": 21.9, "298 K": 23.4, "600 K": 24.5, "1000 K": 24.8}, "isochoric_specific_heat_at_298_K_J_per_g_K": 0.297, "mean_on_site_force_constant_N_per_m": {"Cu": 60, "Cd": 78, "Si": 204, "Te": 140, "Se": 135}, "rms_displacement_along_one_axis_at_298_K_Å": {"Cu": 0.137, "Cd": 0.132, "Si": 0.094, "Te": 0.103, "Se": 0.103}, "rms_displacement_along_one_axis_at_0_K_Å": {"Cu": 0.055, "Cd": 0.047, "Si": 0.049, "Te": 0.039, "Se": 0.043}, "rms_displacement_by_axis_at_298_K_Å": {"Cu": {"a": 0.136, "b": 0.133, "c": 0.139}, "Cd": {"a": 0.124, "b": 0.131, "c": 0.135}, "Si": {"a": 0.094, "b": 0.095, "c": 0.093}, "Te": {"a": 0.1, "b": 0.107, "c": 0.111}, "Se": {"a": 0.104, "b": 0.103, "c": 0.1}}}, "ground_state": {"method": "r²SCAN", "program": "dft", "energy_above_hull_meV_per_atom": 21, "magnetic_order": "none"}, "notes_on_the_results": {"notes": ["For the interpolation, each force constant, apart from the dipoles' part, which is summed by Ewald's method, is shared among its pair's periodic images, with weights that fall as the seventh power of their distance, and the shares are then adjusted to meet Born and Huang's conditions of rotational invariance and zero stress. That leaves the modes at the superlattice's own wavevectors as they were calculated.", "The zone's boundary is listed only where a wave doubles the cell. The softest mode there has 50% of its kinetic energy on Cu, 31% on Se and 19% on Te. Cu moves furthest.", "The dispersion's lines are in the reciprocal axes of the conventional cell, and run from Γ up to the wave that doubles the primitive cell. A point with * is interpolated, which is least sure for the lowest branches, and can make a real mode imaginary, or an imaginary one real. At ζ = 0 the longitudinal modes have their shift for that direction."]}, "run_times": {"this_property": ["r²SCAN single point (8 atoms, 288 k-points): 59 s on 4 vCPUs (AMD EPYC).", "r²SCAN single point, 120 runs: from 17 s (8 atoms, 288 k-points) to 65 s (16 atoms, 144 k-points) on 16 vCPUs (AMD EPYC), summing to 78 min.", "r²SCAN DFPT permittivity and Born charges with their ground state (8 atoms, 200 k-points, further k-points of its own for the field's response): 1.9 min on 16 vCPUs (AMD EPYC).", "phonopy, phonon spectrum and thermal properties from given force constants (8 atoms): 2 s on 4 vCPUs (Intel Xeon).", "phonopy, phonon spectrum and thermal properties from given force constants (8 atoms): 11 s on 1 vCPU (Intel Xeon).", "phonopy, phonon density of states from given force constants (8 atoms): 4 s on 1 vCPU (Intel Xeon).", "phonopy, phonon dispersion from given force constants (8 atoms): 1 s on 1 vCPU (Intel Xeon).", "Together these used 21 vCPU-hours."]}}